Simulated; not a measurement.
{"formula": "Ca4Bi2O", "space_group": "I4/mmm", "property": "point defect", "of": {"defect": "C on Bi's site"}, "method": {"name": "HSE06 supercell at one k-point, with the atoms held where r²SCAN+rVV10 left them after a search in PBEsol, and corrected for its size", "program": "VASP 6.6.1, with our DFT code for the band gap and the permittivities, and pydefect 0.10.1 for the correction", "known_error": "Only two deep acceptors' levels were checked, which were 0.06 and 0.13 eV deeper than measured."}, "notes": ["Charges from +1 to −1 were calculated, in a supercell of 49 atoms whose images lie 10.5 Å apart. There, at one mean-value k-point, away from Γ, VASP relaxed eight defect structures with PBEsol, and then, with r²SCAN+rVV10, the best at each charge that the defect held. A relaxation stops, often at its first step in the second functional, once it is predicted to gain under 4 meV more in the first or 8 meV in the second, and that gain is counted. One that runs out of steps may have up to 50 meV left. The size correction (after Kumagai and Oba) uses a static permittivity of 18 to 44 by axis.", "Only the nearest neighbours are listed, so longer bonds may be left out.", "The remaining notes are on the crystal's structure and ground state.", "Without spin–orbit coupling, the gap in r²SCAN+rVV10 of a compound of Pb, Bi or Po can be far wider than the real one, as it is in PbTe and Bi₂Te₃.", "With spin–orbit coupling a gap in r²SCAN+rVV10 is usually too narrow, so it needn't be nearer the real one than the gap without."], "values": {"host_band_gap_eV": 1.43, "stable_charges": [0, -1], "transition_levels": [{"charges": "0/-1", "above_valence_band_eV": 0.1, "below_conduction_band_eV": 1.32}]}, "structure": {"cell": {"a": 4.715, "c": 16.432}, "sites": [["Ca", "4c", 0, 0.5, 0], ["Ca", "4e", 0, 0, 0.1632], ["Bi", "4e", 0, 0, 0.3594], ["O", "2a", 0, 0, 0]], "relaxed_in": "r²SCAN+rVV10", "starting_structure": "a calculated one from the Materials Project"}, "ground_state": {"method": "r²SCAN+rVV10", "program": "our DFT code", "energy_above_hull_meV_per_atom": 0, "magnetic_order": "none"}, "notes_on_the_results": {"notes": ["VASP then ran HSE06 on two of the defect's structures and on the perfect cell, with the atoms held. Those are the states that were stable in r²SCAN or might become so, and the hybrid hasn't tested any other charge. The valence-band top is the perfect cell's highest level, moved by r²SCAN's step from its k-point to the true top, and the gap of 1.4 eV is HSE06's by our DFT code. These values leave out spin–orbit coupling, which narrows the ground state's gap by 0.52 eV.", "As the Fermi level rises through the gap, the defect's charge goes from 0 to −1. (0/−1) lies 0.10 eV above the valence-band top and 1.32 eV below the conduction-band bottom. No positive state was found to be stable in the gap.", "Counting from the valence-band top, the study from r²SCAN+rVV10's energies, in the same gap, has (0/−1) shallow, under 0.01 eV from the valence-band top by a hydrogen-like model.", "At a charge of −1, it has 9 Ca at 2.58 to 3.54 Å, where Bi had 9 Ca at 3.22 to 3.35 Å, and lies 0.5 Å off the site, and one Ca atom has moved 1.2 Å towards the defect's site. At a charge of 0, with one unpaired electron and 53% of the atoms' spin on one C, it has 8 Ca at 2.53 to 3.54 Å, where Bi had 9 Ca at 3.22 to 3.35 Å (of which 1 Ca is now 3.57 Å away), and lies 0.6 Å off the site, and one Ca atom has moved 1.3 Å towards the defect's site."]}, "run_times": {"this_property": ["Our DFT code, r²SCAN single point, 2 runs (7 atoms): 5 s (75 k-points) and 6 s (243 k-points) on 4 vCPUs (AMD EPYC).", "Our DFT code, r²SCAN single point with band energies, 4 runs (7 atoms): from 5 s (75 k-points, bands at 12 k-points) to 8 s (75 k-points, bands at 39 k-points) on 4 vCPUs (AMD EPYC), summing to 25 s.", "Our DFT code, HSE06 single point with band energies (7 atoms, 147 k-points, bands at 3 k-points): 61 s on 16 vCPUs (AMD EPYC).", "Our DFT code, r²SCAN DFPT Γ-point phonons, permittivity and Born charges with their ground state (7 atoms, 147 k-points, 1,176-point k-mesh for the density and further k-points of its own for the field's response): 82 s on 16 vCPUs (AMD EPYC).", "Our DFT code, r²SCAN DFPT Γ-point phonons with their ground state (7 atoms, 512 k-points): 41 s on 16 vCPUs (AMD EPYC).", "pydefect, finite-size charge corrections, 10 runs: 2 to 3 s each on 4 vCPUs, summing to 25 s.", "Its runs, timed or not, include those on the perfect crystal, and the semilocal search for the defect's structures."]}}